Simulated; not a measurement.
{"formula": "ZnMnTi2O6", "space_group": "R3", "property": "electric field gradients and quadrupole couplings", "method": {"name": "r²SCAN+U (U = 1.7 eV on Mn and 1.4 eV on Ti)", "program": "dft", "known_error": "In our tests on 74 crystals, none a known magnet or with a U, 83 quadrupole couplings lay typically 10% from the measured ones, but small ones can be far off, and in four salts with nearly degenerate d orbitals Fe's Mössbauer splittings were mostly 1.6 to 3 times too large."}, "notes": ["The gradients are for atoms at rest. Vzz is the tensor's principal value of largest size. A coupling is the size of eQVzz/h, for the isotope's tabulated quadrupole moment Q (Stone, IAEA, INDC(NDS)-0833, 2021). A site's number counts its element's sites in the structure's order.", "The gradients are those of the magnetic state, whose order, uneven filling of the orbitals or slight distortion can give a site a gradient or an asymmetry that the structure's symmetry forbids. Where it makes a site's atoms differ, the largest is given. An NQR line leaves out the hyperfine field of that order, which would split it.", "The remaining notes are on the crystal's structure and ground state.", "In our tests on oxides of divalent Mn or Ni, the gap in r²SCAN with a U was mostly too narrow, by up to 1.8 eV.", "r²SCAN+U can choose the wrong magnetic order, or give one to a crystal that really has none."], "caution": "Some of these results are doubtful; see the notes after them.", "structure": {"cell": {"a": 5.115, "c": 14.069}, "sites": [["Zn", "3a", 0, 0, 0], ["Mn", "3a", 0, 0, 0.2786], ["Ti", "3a", 0, 0, 0.4914], ["Ti", "3a", 0, 0, 0.7855], ["O", "9b", 0.0153, 0.6481, 0.0602], ["O", "9b", 0.0479, 0.3501, 0.5499]], "relaxed_in": "r²SCAN+U (U = 1.7 eV on Mn and 1.4 eV on Ti)", "starting_structure": "a calculated one from the Materials Project"}, "values": {"sites": {"Zn": {"Vzz_1e21_V_per_m2": 2.12, "asymmetry": 0.0, "isotope": "67Zn", "quadrupole_coupling_size_MHz": 6.26, "highest_NQR_line_MHz": 1.88}, "Mn": {"Vzz_1e21_V_per_m2": 1.54, "asymmetry": 0.0, "Vzz_axis": "along c", "isotope": "55Mn", "quadrupole_coupling_size_MHz": 12.3, "highest_NQR_line_MHz": 3.68}, "Ti1": {"Vzz_1e21_V_per_m2": 2.91, "asymmetry": 0.0, "isotope": "49Ti", "quadrupole_coupling_size_MHz": 17.4, "highest_NQR_line_MHz": 3.73}, "Ti2": {"Vzz_1e21_V_per_m2": 2.47, "asymmetry": 0.0, "isotope": "49Ti", "quadrupole_coupling_size_MHz": 14.7, "highest_NQR_line_MHz": 3.16}, "O1": {"Vzz_1e21_V_per_m2": 3.08, "asymmetry": 0.88, "isotope": "17O", "quadrupole_coupling_size_MHz": 1.91, "highest_NQR_line_MHz": 0.514}, "O2": {"Vzz_1e21_V_per_m2": -2.18, "asymmetry": 0.64, "isotope": "17O", "quadrupole_coupling_size_MHz": 1.35, "highest_NQR_line_MHz": 0.379}}}, "ground_state": {"method": "r²SCAN+U", "program": "dft", "energy_above_hull_meV_per_atom": 9, "magnetic_order": "antiferromagnetic"}, "notes_on_the_results": {"notes": ["By Löwdin's projections, Mn's d orbitals hold 5.21 electrons, and dxy + dx²−y² − (dxz + dyz)/2 − dz² is 0.00, with z along the axis of Vzz. These counts move charge from anions to cations, so they compare only between sites with like neighbours, and to about 0.03 electron. A positive imbalance makes Vzz more positive, but uneven p orbitals, which aren't counted, often outweigh it.", "Where the asymmetry is near 1, Vzz's sign and axis say little."]}, "run_times": {"this_property": ["r²SCAN+U single point with electric field gradients (20 atoms, 216 k-points, spin-polarised): 80 s on 16 vCPUs (AMD EPYC).", "r²SCAN+U single point (20 atoms, 216 k-points, spin-polarised): 91 s on 16 vCPUs (AMD EPYC).", "Together these used 46 vCPU-minutes."]}}